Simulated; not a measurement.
{"formula": "Sc3Pd2Ga4", "space_group": "C2/m", "property": "electric field gradients and quadrupole couplings", "method": {"name": "r²SCAN", "program": "our DFT code", "known_error": "In our tests on 74 crystals, 83 quadrupole couplings of various elements lay typically 10% from the measured ones, and within 25% four times in five, though small ones can be far off."}, "notes": ["The gradients are for atoms at rest. Vzz is the tensor's principal value of largest size. A coupling is the size of eQVzz/h, for the isotope's tabulated quadrupole moment Q (Stone, IAEA, INDC(NDS)-0833, 2021). A site's number counts its element's sites in the structure's order.", "The gradient at Pd is what is left of large parts that cancel. In our repeats of gradients over 0.3 × 10²¹ V/m² that passed our other checks, our DFT code's and VASP's sizes differed by over a quarter at 3 of 36 sites of Pd and 12 of 55 of Pt."], "caution": "Some of these results are doubtful; see the notes after them.", "structure": {"cell": {"a": 9.769, "b": 4.362, "c": 8.262, "beta": 117.65}, "sites": [["Sc", "2a", 0, 0, 0], ["Sc", "4i", 0.3386, 0, 0.3282], ["Pd", "4i", 0.3888, 0, 0.7239], ["Ga", "4i", 0.0871, 0, 0.4184], ["Ga", "4i", 0.3081, 0, 0.9738]], "relaxed_in": "r²SCAN", "starting_structure": "a calculated one from the Alexandria database"}, "values": {"sites": {"Sc1": {"Vzz_1e21_V_per_m2": 3.1, "asymmetry": 0.18, "isotope": "45Sc", "quadrupole_coupling_size_MHz": 16.5, "highest_NQR_line_MHz": 3.52}, "Sc2": {"Vzz_1e21_V_per_m2": 1.51, "asymmetry": 0.59, "isotope": "45Sc", "quadrupole_coupling_size_MHz": 8.06, "highest_NQR_line_MHz": 1.66}, "Pd": {"Vzz_1e21_V_per_m2": 6.66, "asymmetry": 0.19, "isotope": "105Pd", "quadrupole_coupling_size_MHz": 106, "highest_NQR_line_MHz": 31.7}, "Ga1": {"Vzz_1e21_V_per_m2": 9.56, "asymmetry": 0.58, "Vzz_axis": "at 87° to its shortest bond (to Pd)", "isotope": "69Ga", "quadrupole_coupling_size_MHz": 39.5, "highest_NQR_line_MHz": 20.8}, "Ga2": {"Vzz_1e21_V_per_m2": -6.6, "asymmetry": 0.77, "Vzz_axis": "towards a neighbouring Pd", "isotope": "69Ga", "quadrupole_coupling_size_MHz": 27.3, "highest_NQR_line_MHz": 14.9}}}, "ground_state": {"method": "r²SCAN", "program": "our DFT code", "energy_above_hull_meV_per_atom": 29, "magnetic_order": "none"}, "notes_on_the_results": {"notes": ["By Löwdin's projections, Ga1's p orbital along the axis of Vzz holds 0.72 electrons, and the two across it 0.91 each on average; Ga2's p orbital along the axis of Vzz holds 0.94 electrons, and the two across it 0.79 each on average. These counts move charge from anions to cations, so they compare only between sites with like neighbours, and to about 0.03 electron. In our tests an imbalance of under 0.2 electron followed the gradient poorly.", "At Sc1, Sc2 and Pd, a coarser mesh of k-points may change the gradient by up to a quarter, or by 0.04 × 10²¹ V/m² where it is small."]}, "run_times": {"this_property": ["Our DFT code, r²SCAN single point with electric field gradients, 2 runs (9 atoms): 21 s (1,344 k-points) and 47 s (3,000 k-points) on 16 vCPUs (AMD EPYC).", "Our DFT code, r²SCAN single point (9 atoms, 576 k-points): 18 s on 16 vCPUs (AMD EPYC).", "Together these used 23 vCPU-minutes."]}}